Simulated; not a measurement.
{"formula": "TeO2", "space_group": "P4_12_12", "property": "piezoelectric response", "method": {"name": "r²SCAN, from the Berry phases and stresses of strained cells, the Born charges and the vibrations at Γ, at 0 K", "program": "dft", "known_error": "In our tests of r²SCAN on three crystals like wurtzite, d₃₃ was 2 to 20% from the measured one, and a soft crystal's coefficients, or those whose electrons' and atoms' parts largely cancel, can be much further off."}, "notes": ["The coefficients are the independent ones of one domain, in Voigt's notation, with x along a and y in the plane of a and b. e is for a held strain, and d for a free crystal.", "The values leave out spin–orbit coupling.", "The remaining notes are on the crystal's structure and ground state.", "The gap in r²SCAN is typically 20 to 30% too narrow, by our tests."], "structure": {"cell": {"a": 4.845, "c": 7.7}, "sites": [["Te", "4a", 0.0299, 0.0299, 0], ["O", "8b", 0.1392, 0.2618, 0.1841]], "relaxed_in": "r²SCAN", "starting_structure": "a measured one from the Crystallography Open Database"}, "values": {"largest_longitudinal_e_C_per_m2": 0.0, "largest_longitudinal_d_pC_per_N": 0.0, "largest_shear_d_pC_per_N": 9.3, "size_of_hydrostatic_d_pC_per_N": 0.0, "largest_longitudinal_g_mV_m_per_N": 0.0, "largest_thickness_coupling_k2_percent": 0.0, "largest_shear_thickness_coupling_k2_percent": 0.7, "largest_clamped_film_e31f_C_per_m2": 0.29, "largest_harvesting_figure_GPa": 0.5, "e_C_per_m2": {"e14": 0.25}, "d_pC_per_N": {"d14": 9.3}, "elastic_constants_GPa": {"C11": 51.8, "C12": 47.2, "C13": 18.3, "C33": 89.8, "C44": 26.4, "C66": 60.6}}, "measured": ["Measured: C11 53.2 GPa.", "Measured: C11 56 GPa (paratellurite, single crystal, 293 K).", "Measured: C11 56 GPa (paratellurite, single crystal, constant electric field).", "Measured: C12 51.6 GPa.", "Measured: C12 51.6 GPa (paratellurite, single crystal, 293 K).", "Measured: C12 51.1 GPa (303 K, resonant ultrasound spectroscopy).", "Measured: C13 21.2 GPa.", "Measured: C33 105.71 GPa (tetragonal, single crystal, 298 K).", "Measured: C33 108.5 GPa (paratellurite, 298 K).", "Measured: C44 26.5 GPa (tetragonal 422, single crystal).", "Measured: C44 27 GPa (paratellurite, single crystal, 293 K).", "Measured: C66 66.14 GPa (tetragonal, single crystal, 298 K).", "Measured: C66 65.9 GPa (tetragonal, single crystal, 298 K).", "Measured: C66 66 GPa (paratellurite, single crystal, constant electric field).", "Measured: piezoelectric coefficient d14 8.13 pC/N (tetragonal 422, single crystal, 298 K).", "Measured: piezoelectric coefficient e14 0.216 C/m² (tetragonal, single crystal).", "Measured: piezoelectric coefficient e14 0.22 C/m² (paratellurite, single crystal)."], "ground_state": {"method": "r²SCAN", "program": "dft", "energy_above_hull_meV_per_atom": 0, "magnetic_order": "none"}, "notes_on_the_results": {"notes": ["Its symmetry allows a shear response alone, and no longitudinal one. Of e₁₄, −0.08 comes from the electrons with the atoms held, and +0.33 from the atoms' shifts, to which the vibration at 173 cm⁻¹ (62% Te and 38% O, by kinetic energy) gives +0.99.", "A plate's most nearly longitudinal thickness vibration has a coupling k² of under 0.1%, however the plate is cut. A shear thickness vibration's k² is up to 0.7%, with the normal along (x, y, z) = (0.63, 0.63, 0.46).", "In a film that its substrate holds in the plane, the transverse coefficient e₃₁,f, which is the charge on its faces for a stretch in the plane, is up to 0.29 C/m² in size, with the film's normal along (x, y, z) = (0.49, 0.84, 0.22). The harvesting figure e₃₁,f²/ε is up to 0.5 GPa, with the normal along (x, y, z) = (0.50, 0.84, 0.21), where the film's relative permittivity is 19.8.", "The largest shear coefficient of any cut is 9.3 pC/N in size, with the field along any direction normal to c, and the shear in the plane normal to the field. The crystal isn't polar, so an equal pressure on all sides gives no polarisation."]}, "run_times": {"this_property": ["r²SCAN DFPT Γ-point phonons, permittivity and Born charges with their ground state (12 atoms, 75 k-points, 144-point k-mesh for the field's response in a reduced basis): 4.7 min on 16 vCPUs (Intel Xeon).", "r²SCAN single point with Berry-phase polarisation, 5 runs (12 atoms, 100 k-points): 17 to 58 s each on 4 vCPUs, summing to 2.9 min.", "Together these used 87 vCPU-minutes."]}}